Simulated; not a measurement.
{"formula": "SrNi4Zn8", "space_group": "I4/mmm", "property": "vacancy", "of": {"defect": "Ni vacancy", "charge": 0}, "method": {"name": "r²SCAN supercell, relaxed in a fixed cell", "program": "dft", "known_error": "In 25 pure metals the vacancy's energy was 0.3 eV from the measured one on average and up to 1.1 eV off; no alloy or metallic compound was checked, and of magnetic compounds only two oxides, whose O vacancies were 0.3 and 0.9 eV too high."}, "notes": ["It is in a supercell of 52 atoms that repeats every 10.0 Å.", "In the compound the chemical potential of Ni is at most its element's, and wherever it is lower, the vacancy costs less by as much."], "values": {"formation_energy_with_its_atom_put_in_its_element_eV": 1.39, "the_same_with_no_atom_moved_eV": 1.51, "element_as": "ferromagnetic fcc Ni (space group Fm-3m)", "change_of_net_moment_muB": 0.0}, "structure": {"cell": {"a": 8.599, "c": 5.01}, "sites": [["Sr", "2a", 0, 0, 0], ["Ni", "8f", 0.25, 0.25, 0.25], ["Zn", "8i", 0.3437, 0, 0], ["Zn", "8j", 0.2666, 0.5, 0]], "relaxed_in": "r²SCAN", "starting_structure": "a calculated one from the Alexandria database"}, "ground_state": {"method": "r²SCAN", "program": "dft", "energy_above_hull_meV_per_atom": 39, "magnetic_order": "none"}, "notes_on_the_results": {"notes": ["Relaxing moves the nearest atoms: 8 Zn by between 0.05 Å inwards and 0.13 Å outwards; 2 Ni by 0.02 Å outwards.", "A learned potential (PET-OMat) gave DFT its first guess, and found no other low minimum by pushing the atoms around this vacancy."]}, "run_times": {"this_property": ["The learned potential PET-OMat, relaxations of a supercell with a vacancy (51 atoms, 1 defect position): 35 s on 16 vCPUs (AMD EPYC).", "r²SCAN relaxation in a fixed cell, 2 runs (3×3×3 k-mesh, 4 steps): 30 s (52 atoms) and 33 s (51 atoms) on 16 vCPUs (AMD EPYC).", "r²SCAN single point, 4 runs (51 atoms): from 26 s (3×3×3 k-mesh) to 1.8 min (192 k-points) on 16 vCPUs, summing to 4.0 min.", "r²SCAN single point, 2 runs (13 atoms): 8 s (108 k-points) and 23 s (768 k-points) on 4 vCPUs (AMD EPYC).", "Together these used 91 vCPU-minutes.", "Its runs, timed or not, include those on the perfect crystal, but not any shared ones behind its element's energy."]}}